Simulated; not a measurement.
{"formula": "ScNbO4", "space_group": "P2/c", "property": "Seebeck coefficient against doping and temperature", "of": {"carriers": "holes"}, "method": {"name": "Boltzmann equation at a constant relaxation time, on HSE06's bands with spin–orbit coupling, as our own script fitted them to its levels and r²SCAN's", "program": "The DFT code and BoltzTraP2 26.3.1", "known_error": "In our only tests with gaps over 1 eV in r²SCAN, on three oxides and TiCoSb, whose gaps reach 2.2 eV, it fell short of all 14 measured coefficients, typically by a third."}, "notes": ["BoltzTraP2 interpolated the bands from 329 k-points that symmetry leaves distinct, and misses further points near the edges by about 2 meV.", "Each mass is that of one parabolic band with as many holes and the same conductivity or Seebeck coefficient.", "The values without an axis are for grains of all orientations side by side. In so low a symmetry the axes are the conductivity's principal ones, which are found anew at each doping and temperature.", "While one sign of carrier conducts, the coefficient depends on how the relaxation time changes with energy, and not on its length. The second set of values has scattering in proportion to the density of states, which in doped crystals missed measurements by more, nearly always falling short, and sometimes had the wrong sign.", "Doping only moves the Fermi level in the static crystal's bands, which is crude at 10²¹ per cm³. Phonon drag and polarons are left out, and whether the crystal can be so doped or so heated isn't calculated.", "The remaining notes are on the crystal's structure and ground state.", "In a wide-gap oxide of Ti, V, Nb, Ta, Mo or W, the gap in r²SCAN is typically 0 to 15% below the measured edge of absorption, by our tests."], "caution": "Some of these results are doubtful; see the notes after them.", "values": {"net_doping_per_cm3": [1e+18, 1e+19, 1e+20, 1e+21], "seebeck_coefficient_microvolt_per_K": {"300 K": [755, 556, 360, 176], "600 K": [842, 643, 445, 251], "900 K": [880, 682, 483, 286]}, "seebeck_coefficient_with_scattering_by_density_of_states_microvolt_per_K": {"300 K": [673, 475, 281, 119], "600 K": [788, 589, 392, 205], "900 K": [846, 648, 450, 257]}, "seebeck_coefficient_by_axis_microvolt_per_K": {"best conducting": {"300 K": [732, 534, 338, 154], "600 K": [821, 623, 443, 247], "900 K": [874, 676, 478, 280]}, "second": {"300 K": [764, 565, 368, 181], "600 K": [839, 641, 425, 232], "900 K": [866, 667, 469, 276]}, "third": {"300 K": [788, 590, 393, 208], "600 K": [873, 675, 476, 280], "900 K": [903, 705, 506, 305]}}, "conductivity_over_relaxation_time_1e18_per_ohm_m_s": {"300 K": [0.0088, 0.088, 0.87, 8.2], "600 K": [0.0071, 0.071, 0.71, 6.8], "900 K": [0.0061, 0.061, 0.61, 5.9]}, "conductivity_over_relaxation_time_by_axis_1e18_per_ohm_m_s": {"best conducting": {"300 K": [0.012, 0.12, 1.1, 9.8], "600 K": [0.0079, 0.078, 0.78, 7.6], "900 K": [0.0066, 0.066, 0.66, 6.4]}, "second": {"300 K": [0.0094, 0.094, 0.94, 9.1], "600 K": [0.0078, 0.078, 0.78, 7.3], "900 K": [0.0062, 0.062, 0.61, 5.9]}, "third": {"300 K": [0.0053, 0.053, 0.53, 5.5], "600 K": [0.0056, 0.056, 0.57, 5.7], "900 K": [0.0055, 0.055, 0.55, 5.5]}}, "fermi_level_below_the_valence_band_top_eV": {"300 K": [-0.16, -0.1, -0.04, 0.03], "600 K": [-0.38, -0.26, -0.14, -0.02], "900 K": [-0.62, -0.45, -0.27, -0.08]}, "conductivity_mass_in_electron_masses": {"300 K": [3.2, 3.2, 3.2, 3.5], "600 K": [4.0, 4.0, 4.0, 4.1], "900 K": [4.6, 4.6, 4.6, 4.8]}, "seebeck_mass_in_electron_masses": {"300 K": [7.6, 7.6, 7.6, 7.8], "600 K": [7.4, 7.4, 7.4, 7.4], "900 K": [6.6, 6.7, 6.6, 6.5]}, "highest_power_factor_over_relaxation_time_1e10_W_per_m_K2_s": {"300 K": 25, "600 K": 43, "900 K": 48}, "doping_at_that_power_factor_per_cm3": {"300 K": 1e+21, "600 K": 1e+21, "900 K": 1e+21}, "seebeck_coefficient_at_that_power_factor_microvolt_per_K": {"300 K": 176, "600 K": 251, "900 K": 286}, "gap_of_these_bands_eV": 5.13}, "structure": {"cell": {"a": 4.822, "b": 5.688, "c": 5.092, "beta": 91.07}, "sites": [["Sc", "2e", 0, 0.1824, 0.25], ["Nb", "2f", 0.5, 0.6839, 0.25], ["O", "4g", 0.2361, 0.1144, 0.5927], ["O", "4g", 0.2815, 0.3938, 0.0622]], "relaxed_in": "r²SCAN", "starting_structure": "a calculated one from the Materials Project"}, "ground_state": {"method": "r²SCAN", "program": "dft", "energy_above_hull_meV_per_atom": 0, "magnetic_order": "none"}, "notes_on_the_results": {"notes": ["The bands are r²SCAN's, corrected by a fit to HSE06's own levels at 45 k-points. Near the edges the fit misses a point that is left out of it by about 6 meV, on average.", "The bands have a gap of 5.13 eV, against a gap of 4.00 eV in r²SCAN with spin–orbit coupling.", "Within 0.3 eV of their top, the valence bands have maxima at a point near k = (0.07, 0, −0.35) (2 valleys), at Γ (one valley, 0.03 eV lower), at Γ (one valley, 0.06 eV lower) and at a point near k = (0, 0, 0.18) (2 valleys, 0.20 eV lower). Here k is in the reciprocal axes of the conventional cell. Valleys with a barrier of under 15 meV between them count as one.", "The highest power factor is sought among the dopings of 10¹⁷ to 10²¹ per cm³ that give the coefficient the carriers' own sign, and leave the Fermi level within 0.5 eV of the gap. At 300, 600 and 900 K it is still rising at one of those limits."]}, "run_times": {"this_property": ["r²SCAN+SOC single point with band energies, 7 runs (12 atoms, 72 k-points): from 12 s (bands at 19 k-points) to 47 s (bands at 93 k-points) on 16 vCPUs (AMD EPYC), summing to 3.0 min.", "Gaussian-process model of a hybrid's correction to the bands, 3 runs: 2 to 3 s each on 4 vCPUs (Intel Xeon), summing to 7 s.", "HSE06+SOC single point with band energies, 2 runs (12 atoms, 36 k-points, light settings): 3.3 min (bands at 13 k-points) and 4.4 min (bands at 18 k-points) on 16 vCPUs (AMD EPYC).", "BoltzTraP2, band interpolation and Boltzmann transport (12 atoms, 14 bands, 329 irreducible k-points): 9 s on 4 vCPUs (Intel Xeon).", "BoltzTraP2, band interpolation and search for valleys (12 atoms, 14 bands, 329 irreducible k-points): 4 s on 4 vCPUs (Intel Xeon).", "Together these used 2.9 vCPU-hours."]}}